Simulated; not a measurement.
{"formula": "La2Pd3AgSi4", "space_group": "P-4m2", "property": "relaxed structure and formation energy", "method": {"name": "r²SCAN", "program": "dft", "known_error": "On alloys and other crystals with few anions or none in our tests, it missed measured formation enthalpies by 0.05 eV per atom and volumes by 1.5% on average. Its competing phases and elements may have used any of our builds. Put on one zero, their energies agreed within 0.13 meV per atom in nine of ten, but about one magnetic run in fifty ended in another state."}, "notes": ["A learned potential took the relaxation's first steps, and DFT finished it. No distortion of lower symmetry was looked for, except any that an order of spins or orbitals brings, so the crystal may be unstable against one.", "The hull is built from a list of measured and predicted phases of these elements, in the same method. Most of those were relaxed by a learned potential and then loosely by DFT, which in a few left the potential's cell as it was.", "In our tests the cohesive energies of 22 transition metals missed by 0.4 eV per atom on average, and a compound carries its elements' errors in proportion.", "The states at the Fermi level are averaged over about 0.1 eV.", "A label such as Pd1 counts that element's sites, in the structure's order.", "The formation energy is relative to double hcp La, fcc Pd (ferromagnetic in r²SCAN, unlike the real metal; the moments lower that metal by about 10 meV per Pd atom), fcc Ag and diamond Si.", "Our list of phases has no other structure of this formula, so none was compared."], "values": {"formation_energy_eV_per_atom": -0.811, "energy_above_hull_meV_per_atom": 34, "cohesive_energy_eV_per_atom": 4.98, "band_gap_eV": 0.0, "states_at_fermi_level_per_eV_per_atom": 0.39, "unenhanced_sommerfeld_coefficient_mJ_per_K2_per_mol_of_atoms": 0.92, "density_g_per_cm3": 7.26, "volume_Å3_per_atom": 18.68, "magnetic_order": "none", "dimensions_of_bonding": 3, "is_polar": false, "nearest_neighbours_Å": {"Pd–Si": 2.45, "Ag–Si": 2.56, "La–Si": 3.26}, "neighbours": {"La": "8 Si (4 at 3.26 and 4 at 3.28 Å), 6 Pd (4 at 3.30 and 2 at 3.36 Å) and 2 Ag at 3.36 Å", "Pd1": "4 Si at 2.56 Å, 4 Ag at 3.04 Å and 4 La at 3.36 Å", "Pd2": "5 Si (4 at 2.45 and 1 at 2.48 Å) and 4 La at 3.30 Å", "Ag": "4 Si at 2.56 Å, 4 Pd at 3.04 Å and 4 La at 3.36 Å", "Si1 and Si2": "4 Pd at 2.45 Å, 4 Si at 3.04 Å and 4 La at 3.28 Å", "Si3": "3 Pd (1 at 2.48 and 2 at 2.56 Å), 2 Ag at 2.56 Å and 4 La at 3.26 Å"}, "shortest_distances_of_other_pairs_Å": {"Pd–Pd": 3.85}, "lowest_mixture_of_other_formulas": [{"formula": "LaPd2Si2", "space_group": "I4/mmm", "share_of_atoms": 0.5, "formation_energy_eV_per_atom": -0.958, "structure_is_from": "the Materials Project"}, {"formula": "La2Pd3Si5", "space_group": "Ibam", "share_of_atoms": 0.25, "formation_energy_eV_per_atom": -0.872, "structure_is_by_analogy": true}, {"formula": "La2PdSi3", "space_group": "P6/mmm", "share_of_atoms": 0.15, "formation_energy_eV_per_atom": -0.984, "structure_is_by_analogy": true}, {"formula": "Ag", "share_of_atoms": 0.1}], "energy_above_that_mixture_meV_per_atom": 34}, "structure": {"cell": {"a": 4.3, "c": 10.105}, "sites": [["La", "2g", 0, 0.5, 0.2552], ["Pd", "1a", 0, 0, 0], ["Pd", "2g", 0, 0.5, 0.6167], ["Ag", "1b", 0.5, 0.5, 0], ["Si", "1c", 0.5, 0.5, 0.5], ["Si", "1d", 0, 0, 0.5], ["Si", "2g", 0, 0.5, 0.8619]], "relaxed_in": "r²SCAN", "before_relaxation": {"source": "a guess, made by putting other elements into a known structure and scaling its cell", "space_group": "P-4m2", "cell": {"a": 4.327, "c": 10.008}, "sites": [["La", "2g", 0, 0.5, 0.2501], ["Pd", "1a", 0, 0, 0], ["Pd", "2g", 0, 0.5, 0.62], ["Ag", "1b", 0.5, 0.5, 0], ["Si", "1c", 0.5, 0.5, 0.5], ["Si", "1d", 0, 0, 0.5], ["Si", "2g", 0, 0.5, 0.8702]]}}, "notes_on_the_results": {"notes": ["No lower state came from starting with parallel spins."]}, "run_times": {"relaxation_and_ground_state": ["The learned potential PET-MAD, first guess at the structure, which DFT may not use (10 atoms): 16 s on 4 vCPUs (Intel Xeon).", "r²SCAN single point, 5 runs (10 atoms): from 13 s (192 k-points, light settings) to 25 s (486 k-points) on 4 vCPUs, summing to 90 s.", "r²SCAN relaxation (10 atoms, 196 k-points, 4 steps): 26 s on 4 vCPUs (AMD EPYC).", "r²SCAN relaxation (10 atoms, 486 k-points, 4 steps): 13 s on 16 vCPUs (AMD EPYC).", "r²SCAN single point with band energies (10 atoms, 256 k-points, bands at 126 k-points): 12 s on 16 vCPUs (AMD EPYC).", "Together these used 15 vCPU-minutes."]}}